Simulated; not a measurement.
{"formula": "Tl5Ag3(P2S6)2", "space_group": "C2/c", "property": "refractive index and optical absorption", "method": {"name": "r²SCAN+rVV10 by independent particles, moved to HSE06's gap, without excitons, local fields, phonons or spin–orbit coupling", "program": "dft", "known_error": "In our tests on 54 crystals with direct gaps over 1.2 eV, it missed the refractive index measured below the gap by 3% on average, while Abbe numbers were about a quarter too high, and absorption near the edge was often only half the measured."}, "notes": ["Local fields, which are strong in a molecule or a molecular ion, would lower the index most along its bonds, and can halve the birefringence. If p, d or f levels of Tl form a band edge, spin–orbit coupling mixes them, which can brighten a weak or forbidden transition, though not one that parity forbids, and can shrink the spread between polarisations.", "The onsets share the error of HSE06's gap. In our tests on 80 compounds of Cu or Ag, HSE06 missed the measured gap by 0.35 eV on average, and was usually too narrow.", "The remaining notes are on the crystal's structure and ground state.", "r²SCAN+rVV10 puts Cu's and Ag's filled d levels too high, so such a compound's gap is typically 0.6 to 1.1 eV too narrow, and can close.", "With spin–orbit coupling a gap in r²SCAN+rVV10 is usually too narrow, so it needn't be nearer the real one than the gap without."], "caution": "Some of these results are doubtful; see the notes after them.", "structure": {"cell": {"a": 25.682, "b": 7.37, "c": 12.884, "beta": 109.79}, "sites": [["Tl", "4e", 0, 0.0029, 0.25], ["Tl", "8f", 0.1579, 0.1053, 0.6157], ["Tl", "8f", 0.1601, 0.3714, 0.2689], ["Ag", "4e", 0, 0.5199, 0.25], ["Ag", "8f", 0.117, 0.344, 0.9624], ["P", "8f", 0.015, 0.352, 0.5074], ["P", "8f", 0.2393, 0.1584, 0.9244], ["S", "8f", 0.0526, 0.1906, 0.0458], ["S", "8f", 0.063, 0.3176, 0.668], ["S", "8f", 0.0628, 0.3282, 0.4096], ["S", "8f", 0.1604, 0.0689, 0.8887], ["S", "8f", 0.2042, 0.4563, 0.5305], ["S", "8f", 0.2464, 0.3183, 0.8013]], "relaxed_in": "r²SCAN+rVV10", "starting_structure": "a calculated one from the Materials Project"}, "values": {"refractive_index_at_long_wavelengths": 2.56, "electronic_permittivity": 6.54, "refractive_index_at_589_nm": 2.74, "refractive_index_at_589_nm_by_polarisation": {"along b": 2.7, "nearly perpendicular to the ab plane": 2.72, "at 6° from a": 2.81}, "birefringence_at_long_wavelengths": 0.092, "birefringence_at_589_nm": 0.108, "abbe_number": null, "onset_of_direct_absorption_at_1_per_μm_eV": 2.79, "onset_above_band_gap_eV": 0.23, "onset_of_direct_absorption_at_10_per_μm_eV": 3.41, "direct_absorption_at_589_nm_per_μm": 0, "efficiency_of_an_ideal_solar_cell_0.5_μm_thick_by_direct_absorption_percent": 7.5}, "ground_state": {"method": "r²SCAN+rVV10", "program": "dft", "energy_above_hull_meV_per_atom": 0, "magnetic_order": "none"}, "notes_on_the_results": {"notes": ["Every transition is moved up by 0.64 eV, which makes the least direct gap 2.60 eV, as in HSE06. The band gap in HSE06 is 2.56 eV, and without phonons nothing is absorbed between the two.", "The transition across r²SCAN+rVV10's least direct gap, at Γ, is weak: its Kane energy 2|p|²/m is 0.13 eV, as a mean over polarisations. The first transition at that point whose mean Kane energy is 1 eV or more lies 0.88 eV higher.", "Some polarisation reaches 1 per μm at 2.67 eV, and at 2.97 eV all of them do, a spread of 0.31 eV. The first polarisation lies at 15° from a and the last at 8° from c, 63° apart.", "Up to 10 eV, the mean ε₂, smoothed by 0.1 eV, has a peak of 10 at 5.6 eV.", "The mean index rises by 0.1768 from 656 to 486 nm, for an Abbe number of 9.8, which doesn't count, since the crystal absorbs at or near those wavelengths.", "Sunlight (AM1.5G) offers 5.5 mA/cm² above the band gap of 2.56 eV, of which a film 500 nm thick on a mirror, with no reflection at its front, absorbs 3.6. With only the radiative loss of a perfect absorber with that gap, a film's efficiency would be 7.5%.", "Spin–orbit coupling, which is left out, narrows the least direct gap by 0.11 eV, and may move the onsets by as much.", "The remaining notes are on the crystal's structure and ground state.", "The ground state's band edges weren't searched for again with spin–orbit coupling, so its gap with that may be too wide."]}, "run_times": {"this_property": ["HSE06 single point with band energies (48 atoms, 6 k-points, bands at 5 k-points): 66 s on 32 vCPUs (AMD EPYC).", "r²SCAN+rVV10 single point with independent-particle optics (48 atoms, 16 k-points, 424 bands, k·p interpolation between the k-points): 80 s on 16 vCPUs (AMD EPYC).", "r²SCAN+rVV10 single point with independent-particle optics (48 atoms, 16 k-points, 1 k-point for the optics, 81 empty bands): 34 s on 16 vCPUs (AMD EPYC).", "Together these used 66 vCPU-minutes."]}}